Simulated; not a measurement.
{"formula": "Ce5Ru3Al2", "space_group": "R3", "property": "Mössbauer parameters", "of": {"nucleus": "99Ru"}, "method": {"name": "r²SCAN", "program": "dft", "known_error": "In our tests its isomer shifts missed 11 measured ones by 0.06 mm/s on average, of a range of 1.9."}, "notes": ["The parameters are for atoms at rest. Velocities are for the γ ray of 89.4 keV. The coupling is eQVzz, for the excited level's tabulated quadrupole moment Q of +231 mb (Stone, IAEA, INDC(NDS)-0833, 2021). A site's number counts its element's sites in the structure's order.", "The hyperfine field rests on the calculated magnetic order, leaves out its orbital and dipolar parts, which can be as large, and isn't given as a value. In our tests on two oxides, with parallel spins, it was 0.9 and 2.9 times the measured one.", "The isomer shift is against Ru metal, from the density at the nucleus by a straight line that is fitted to the measured shifts of 11 sites. Four of those are complex ions, which we calculated in salts of our own choice. We haven't compared this nucleus's calculated couplings with measured ones.", "Spin–orbit coupling is left out, which can move the gradients at and beside Ce. In our tests it moved some heavy elements' by next to nothing, and Bi's in Bi₂Se₃ by over half.", "The gradients are those of the magnetic state, whose order, uneven filling of the orbitals or slight distortion can give a site a gradient or an asymmetry that the structure's symmetry forbids.", "Where the asymmetry is near 1, the signs and Vzz's axis say little.", "The remaining notes are on the crystal's structure and ground state.", "r²SCAN leaves the 4f electron of trivalent Ce at the Fermi level, which can make an insulator a metal. A partly filled 4f shell has several states in r²SCAN, and a calculation can end in one that is up to 0.1 eV per atom above the lowest.", "r²SCAN can give a metal moments that are too large, or that the real one lacks, and can choose the wrong order."], "structure": {"cell": {"a": 13.872, "c": 8.278}, "sites": [["Ce", "3a", 0, 0, 0], ["Ce", "9b", 0.021, 0.7854, 0.7271], ["Ce", "9b", 0.0682, 0.1869, 0.329], ["Ce", "9b", 0.0999, 0.4156, 0.5863], ["Ru", "9b", 0.1628, 0.4667, 0.2441], ["Ru", "9b", 0.1644, 0.6938, 0.7747], ["Al", "3a", 0, 0, 0.6144], ["Al", "9b", 0.1396, 0.7726, 0.0514]], "relaxed_in": "r²SCAN", "starting_structure": "a calculated one from the Materials Project"}, "values": {"sites": {"Ru1": {"isomer_shift_mm_per_s": 0.06, "quadrupole_coupling_mm_per_s": 1.55, "Vzz_1e21_V_per_m2": 20.0, "asymmetry": 0.61, "Vzz_axis": "towards a neighbouring Ce", "contact_hyperfine_field_T": null}, "Ru2": {"isomer_shift_mm_per_s": 0.09, "quadrupole_coupling_mm_per_s": -1.38, "Vzz_1e21_V_per_m2": -17.8, "asymmetry": 0.82, "Vzz_axis": "at 35° to its shortest bond (to Al)", "contact_hyperfine_field_T": null}}, "mean_isomer_shift_mm_per_s": 0.08}, "ground_state": {"method": "r²SCAN", "program": "dft", "energy_above_hull_meV_per_atom": 28, "magnetic_order": "ferromagnetic"}, "notes_on_the_results": {"notes": ["At Ru1 the calculation gives a contact hyperfine field of −3.8 T, counted as positive along the crystal's net spin moment.", "At Ru2 the calculation gives a contact hyperfine field of −2.5 T, counted as positive along the crystal's net spin moment.", "By Löwdin's projections, Ru1's d orbitals hold 7.43 electrons, and dxy + dx²−y² − (dxz + dyz)/2 − dz² is +0.09, with z along the axis of Vzz; Ru2's d orbitals hold 7.45 electrons, and dxy + dx²−y² − (dxz + dyz)/2 − dz² is −0.02, with z along the axis of Vzz. These counts move charge from anions to cations, so they compare only between sites with like neighbours, and to about 0.03 electron. A positive imbalance makes Vzz more positive, but uneven p orbitals, which aren't counted, often outweigh it."]}, "run_times": {"this_property": ["r²SCAN single point with electric field gradients, 2 runs (20 atoms, spin-polarised): 9.5 min (6×6×6 k-mesh) and 23 min (8×8×8 k-mesh) on 16 vCPUs (AMD EPYC).", "r²SCAN single point (20 atoms, 6×6×6 k-mesh, spin-polarised): 11 min on 16 vCPUs (AMD EPYC).", "Together these used 12 vCPU-hours."]}}